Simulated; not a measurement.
{"formula": "NiFeSi2O6", "space_group": "C2/c", "property": "effective masses", "method": {"name": "r²SCAN+U without spin–orbit coupling or phonons, as the bare bands' conductivity masses, averaged over each edge's carriers at 300 K", "program": "The DFT code and BoltzTraP2 26.3.1"}, "notes": ["A carrier's mass is the harmonic mean over directions.", "The distance to the next band is the least at one k-point, among the states within 0.1 eV of the edge.", "The moments are held in their order, which a real crystal may have lost at 300 K. Another order, even of nearly the same energy, can halve or double a heavy mass.", "Values are capped at 50 mₑ. A heavier mass is only rough, and the interpolation's noise can make it far too light.", "These masses can depend strongly on the U, and with the same U two codes differed by a quarter in one of our tests. Real carriers in such a crystal may hop as small polarons, which are left out.", "The remaining notes are on the crystal's structure and ground state.", "In our tests on oxides, the gap in r²SCAN with a U missed measured ones by 0.5 eV on average, and was about as often too wide as too narrow.", "r²SCAN+U can choose the wrong magnetic order, or give one to a crystal that really has none."], "caution": "Some of these results are doubtful; see the notes after them.", "values": {"electron_mass_mₑ": 12, "electron_masses_by_direction_mₑ": {"along b": 5.3, "at 24° from c": 22, "at 8° from [101]": 42}, "electron_density_of_states_mass_mₑ": 8.8, "effective_density_of_conduction_states_at_300_K_per_cm3": 6.5e+20, "distance_to_the_next_conduction_band_of_its_spin_eV": 0.0, "hole_mass_mₑ": "over 50", "hole_masses_by_direction_mₑ": {"along c": 35, "along b": "over 50", "normal to the bc plane": "over 50"}, "hole_density_of_states_mass_mₑ": 20, "effective_density_of_valence_states_at_300_K_per_cm3": 2.2e+21, "distance_to_the_next_valence_band_of_its_spin_eV": 0.0}, "structure": {"cell": {"a": 9.546, "b": 8.905, "c": 5.065, "beta": 104.75}, "sites": [["Ni", "4e", 0, 0.0937, 0.25], ["Fe", "4e", 0, 0.7315, 0.25], ["Si", "8f", 0.2021, 0.4115, 0.276], ["O", "8f", 0.1221, 0.0872, 0.6425], ["O", "8f", 0.1227, 0.2627, 0.1349], ["O", "8f", 0.1478, 0.4497, 0.5539]], "relaxed_in": "r²SCAN+U (U = 2.4 eV on Ni and 2.5 eV on Fe)", "starting_structure": "a calculated one from the Open Quantum Materials Database"}, "ground_state": {"method": "r²SCAN+U", "program": "dft", "energy_above_hull_meV_per_atom": 4, "magnetic_order": "antiferromagnetic"}, "notes_on_the_results": {"notes": ["Holes: 34.9 mₑ along c, 85 along b and 5100 normal to the bc plane, with a harmonic mean of 74. Their density-of-states mass, with all bands and valleys, is 19.8 mₑ. At the edge's own wavevector, the next band of its spin lies 0.10 eV lower. Among the states within 0.1 eV of the edge, that vertical distance falls to zero.", "The magnetic cell is twice as large as the crystal's primitive cell. That folds the bands, so the next band can be the same one, brought from another wavevector.", "The remaining notes are on the crystal's structure and ground state.", "The lowest calculated mixture of competing phases rests on the fitted energy of Ni, with which that metal's compounds are usually off by 0.1 eV for each of its atoms, and seldom by over 0.3. Alloys and other metal-rich compounds of Ni are left out in r²SCAN+U, and one of them might lower the mixture."], "on_the_method": {"known_error": "We have no test on magnets or on bands as narrow as its electrons' and holes', whose masses depend strongly on the functional and the U, and whose real carriers often hop as small polarons."}}, "run_times": {"this_property": ["r²SCAN+U single point with band energies, 6 runs (40 atoms, 108 k-points, spin-polarised): from 26 s (bands at 1 k-point) to 3.8 min (bands at 320 k-points) on 16 vCPUs, summing to 12 min.", "BoltzTraP2, band interpolation and Boltzmann transport (40 atoms, 14 bands, 259 irreducible k-points): 7 s on 4 vCPUs (AMD EPYC).", "Together these used 3.1 vCPU-hours."]}}